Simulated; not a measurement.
{"pair": "Kr–Tl", "atomic_numbers": [36, 81], "series": ["Short-range repulsion between Kr and another atom", "Short-range repulsion between Tl and another atom"], "about": "The energy of two neutral atoms as they're pushed together, over that of the separate atoms in the same method. It sets how an ion scatters and slows in plasma etching, sputtering and implantation. Each value is that of the lowest electronic state found with the nuclei at rest. A real collision can be too fast to stay in that state, and can eject electrons, and in a solid the neighbours change the last few eV.", "method": "All-electron calculations in PySCF, spin-unrestricted, with scalar relativity (spin-free X2C), Gaussian nuclei, density fitting and no spin–orbit coupling. The basis is Dyall's uncontracted all-electron triple-zeta one, to which we added even-tempered diffuse functions, and d and f functions in its gaps. It has no counterpoise correction. Of the functionals, r²SCAN is the main one, and only ωB97M-V has a term for dispersion.", "search": "At each distance r²SCAN searched the spins and the numbers of filled σ, π, δ and φ orbitals, in the like double-zeta basis, with real orbitals and the symmetry C2v. It moved one electron at a time, tried the neighbouring distances' configurations and orbitals, and tried opposite spins on the two atoms. The other methods ranked up to twelve of its configurations within 2 eV of its lowest, in that basis. Its own lowest few and each of theirs were then run in the triple-zeta basis, where each method gives its lowest. They all start from r²SCAN's orbitals, so they can miss a state that it puts higher or lacks, as where Hartree–Fock would part the two spins further, or slide into another of the same symmetry. No solution's stability was tested, so one may be a saddle point, and too high. For each free atom, up to eight within 2 eV were run in every method. A d-block atom was also run from every high-spin filling of its s and d orbitals, and of their hybrids. Under about 100 eV, Hartree–Fock then made a like search of its own for the pair, and gives the lower of its two results. MP2 and CCSD(T) weren't run on that search's states.", "correlated_methods": "CCSD(T) is unrestricted MP2 in the triple-zeta basis, plus the difference between CCSD(T) and MP2 in the double-zeta one, without its highest empty orbitals. For the pair it's the lowest over the configurations that are lowest in r²SCAN, ωB97M-V or MP2. A run with an amplitude over 0.6 has broken down, and isn't counted, for the pair or for an atom. CCSD(T) also needs the same Hartree–Fock determinant in both bases. So under 100 eV it isn't given where a jump in the difference between their MP2 correlation energies suggests otherwise, as at about 0.2% of points. MP2 and CCSD(T) correlate the outer 21 of the 117 electrons, and are given only at distances where a gap still lies between those and the rest. In MP2 tests of four heavy pairs that freeze shallow shells, that raised the repulsion by up to 4% at 20 to 110 eV, and by up to 16% at a few eV.", "formulas": "ZBL, Kr–C and Molière aren't calculations of this pair. They're the general screened Coulomb formulas that simulators of sputtering and implantation use, with the last two on Firsov's screening length, as in SDTrimSP's manual (Mutzke et al., report IPP 2019-02).", "numerical_checks": "A sample of 89 pairs was searched again, about twice as widely. Atoms with open d shells are the hardest to search, and there is one such atom in 39 of those pairs, and two in 14. Of the sample's 1845 distances, the second search was over 0.05 eV lower at 5 (at worst by 0.08 eV, for Mg–La at 2.2 Å, or 4% of its energy of 2.11 eV), and the first at 4 (at worst by 0.12 eV, for Br–Zr at 2 Å, or 7.1% of its energy of -1.67 eV). At 24 test geometries of 12 pairs, a much finer grid, exact integrals on the same density, and dropping fewer nearly dependent functions each moved r²SCAN's repulsion by at most 0.004 eV, and at most 0.7%.", "lab_check": "This sort of pair hasn't been checked against measurements, which we have only for pairs of noble gases. Pairs of noble gases missed our check against 26 curves of 14 pairs, which were fitted to the scattering of fast beams between 1954 and 1974, and mostly come from one review (Leonas, Sov. Phys. Usp. 15, 266 (1973)). At the middles of those curves, from 0.4 to 78 eV, r²SCAN's closest approach is off by a mean 5.4% (the mark was 5%, the signed mean is +3.7% and the worst 13%), CCSD(T)'s by 5.4% and the ZBL formula's by 9.7%. In its changes between pairs, of a mean 0.61 Å, r²SCAN is off by 21% (the mark was a third), with the right sign in 219 of the 222 over 0.1 Å.", "doubts": ["All the methods lack spin–orbit coupling, which is strong in Tl. In rough tests of six pairs with W, Pt, Pb or Bi (smeared r²SCAN without spin, in the double-zeta basis), it raised the repulsion by 8 to 48% at 2 to 5 eV, and moved it by up to 5% near 35 eV, and by at most 0.6% over 200 eV. So the last few eV are probably too low, and the free atom's spin needn't be the real one's."], "free_atoms_in_r²SCAN": {"Kr": {"spin": 0, "highest_filled_level_eV": -9.65}, "Tl": {"spin": 1, "highest_filled_level_eV": -2.89}}, "energies_eV": [{"distance_Å": 0.35, "r²SCAN": 9957.5, "LDA": 9933.0, "PBE0": 9951.6, "ωB97M-V": 9957.1, "Hartree–Fock": 9970.8, "ZBL": 10763.2, "Kr–C": 9632.2, "Molière": 11026.1}, {"distance_Å": 0.4, "r²SCAN": 6880.7, "LDA": 6860.4, "PBE0": 6876.0, "ωB97M-V": 6880.6, "Hartree–Fock": 6892.7, "ZBL": 7399.6, "Kr–C": 6555.7, "Molière": 7850.6}, {"distance_Å": 0.45, "r²SCAN": 4850.1, "LDA": 4832.7, "PBE0": 4846.2, "ωB97M-V": 4850.0, "Hartree–Fock": 4861.0, "ZBL": 5231.6, "Kr–C": 4583.4, "Molière": 5706.8}, {"distance_Å": 0.5, "r²SCAN": 3454.3, "LDA": 3440.4, "PBE0": 3450.9, "ωB97M-V": 3454.3, "Hartree–Fock": 3460.3, "MP2": 3456.2, "CCSD(T)": 3456.9, "ZBL": 3783.6, "Kr–C": 3276.6, "Molière": 4212.1}, {"distance_Å": 0.6, "r²SCAN": 1869.1, "LDA": 1859.3, "PBE0": 1867.1, "ωB97M-V": 1869.2, "Hartree–Fock": 1873.6, "MP2": 1869.7, "CCSD(T)": 1870.4, "ZBL": 2085.9, "Kr–C": 1765.4, "Molière": 2370.3}, {"distance_Å": 0.7, "r²SCAN": 1095.4, "LDA": 1087.7, "PBE0": 1094.2, "ωB97M-V": 1095.9, "Hartree–Fock": 1100.5, "MP2": 1096.8, "CCSD(T)": 1097.6, "ZBL": 1212.3, "Kr–C": 1003.1, "Molière": 1375.0}, {"distance_Å": 0.8, "r²SCAN": 668.1, "LDA": 661.7, "PBE0": 667.1, "ωB97M-V": 668.3, "Hartree–Fock": 672.9, "MP2": 669.6, "CCSD(T)": 670.2, "ZBL": 732.8, "Kr–C": 592.0, "Molière": 814.8}, {"distance_Å": 0.9, "r²SCAN": 414.0, "LDA": 408.9, "PBE0": 413.3, "ωB97M-V": 414.2, "Hartree–Fock": 417.9, "MP2": 414.9, "CCSD(T)": 415.6, "ZBL": 457.1, "Kr–C": 359.1, "Molière": 490.6}, {"distance_Å": 1.0, "r²SCAN": 261.7, "LDA": 257.7, "PBE0": 261.2, "ωB97M-V": 261.9, "Hartree–Fock": 264.8, "MP2": 262.2, "CCSD(T)": 262.8, "ZBL": 292.7, "Kr–C": 222.3, "Molière": 299.1}, {"distance_Å": 1.1, "r²SCAN": 169.7, "LDA": 166.5, "PBE0": 169.4, "ωB97M-V": 169.9, "Hartree–Fock": 172.4, "MP2": 169.9, "CCSD(T)": 170.5, "ZBL": 191.8, "Kr–C": 139.6, "Molière": 184.2}, {"distance_Å": 1.2, "r²SCAN": 112.8, "LDA": 110.1, "PBE0": 112.6, "ωB97M-V": 113.0, "Hartree–Fock": 115.3, "MP2": 112.9, "CCSD(T)": 113.5, "ZBL": 128.3, "Kr–C": 88.74, "Molière": 114.4}, {"distance_Å": 1.3, "r²SCAN": 76.5, "LDA": 74.17, "PBE0": 76.29, "ωB97M-V": 76.68, "Hartree–Fock": 78.74, "MP2": 76.52, "CCSD(T)": 77.06, "ZBL": 87.44, "Kr–C": 56.9, "Molière": 71.52}, {"distance_Å": 1.4, "r²SCAN": 52.61, "LDA": 50.61, "PBE0": 52.46, "ωB97M-V": 52.79, "Hartree–Fock": 54.69, "MP2": 52.65, "CCSD(T)": 53.15, "ZBL": 60.62, "Kr–C": 36.75, "Molière": 44.99}, {"distance_Å": 1.5, "r²SCAN": 36.56, "LDA": 34.83, "PBE0": 36.46, "ωB97M-V": 36.73, "Hartree–Fock": 38.46, "MP2": 36.62, "CCSD(T)": 37.07, "ZBL": 42.68, "Kr–C": 23.88, "Molière": 28.44}, {"distance_Å": 1.6, "r²SCAN": 25.61, "LDA": 24.12, "PBE0": 25.55, "ωB97M-V": 25.77, "Hartree–Fock": 27.31, "MP2": 25.69, "CCSD(T)": 26.08, "ZBL": 30.47, "Kr–C": 15.59, "Molière": 18.06}, {"distance_Å": 1.8, "r²SCAN": 12.79, "LDA": 11.69, "PBE0": 12.8, "ωB97M-V": 12.94, "Hartree–Fock": 14.13, "MP2": 12.9, "CCSD(T)": 13.18, "ZBL": 16.1, "Kr–C": 6.727, "Molière": 7.368}, {"distance_Å": 2.0, "r²SCAN": 6.486, "LDA": 5.657, "PBE0": 6.523, "ωB97M-V": 6.609, "Hartree–Fock": 7.537, "MP2": 6.588, "CCSD(T)": 6.794, "ZBL": 8.842, "Kr–C": 2.941, "Molière": 3.043}, {"distance_Å": 2.2, "r²SCAN": 3.281, "LDA": 2.657, "PBE0": 3.338, "ωB97M-V": 3.389, "Hartree–Fock": 4.115, "MP2": 3.372, "CCSD(T)": 3.528, "ZBL": 5.001, "Kr–C": 1.299, "Molière": 1.27}, {"distance_Å": 2.4, "r²SCAN": 1.624, "LDA": 1.155, "PBE0": 1.688, "ωB97M-V": 1.713, "Hartree–Fock": 2.282, "MP2": 1.693, "CCSD(T)": 1.815, "ZBL": 2.891, "Kr–C": 0.578, "Molière": 0.534}, {"distance_Å": 2.6, "r²SCAN": 0.768, "LDA": 0.416, "PBE0": 0.831, "ωB97M-V": 0.835, "Hartree–Fock": 1.277, "MP2": 0.813, "CCSD(T)": 0.908, "ZBL": 1.699, "Kr–C": 0.259, "Molière": 0.226}, {"distance_Å": 2.8, "r²SCAN": 0.332, "LDA": 0.071, "PBE0": 0.39, "ωB97M-V": 0.378, "Hartree–Fock": 0.717, "MP2": 0.357, "CCSD(T)": 0.431, "ZBL": 1.011, "Kr–C": 0.117, "Molière": 0.096}, {"distance_Å": 3.0, "r²SCAN": 0.118, "LDA": -0.073, "PBE0": 0.168, "ωB97M-V": 0.147, "Hartree–Fock": 0.403, "MP2": 0.129, "CCSD(T)": 0.184, "ZBL": 0.607, "Kr–C": 0.053, "Molière": 0.041}, {"distance_Å": 3.25, "r²SCAN": 0.005, "LDA": -0.123, "PBE0": 0.045, "ωB97M-V": 0.019, "Hartree–Fock": 0.195, "MP2": 0.004, "CCSD(T)": 0.043, "ZBL": 0.324, "Kr–C": 0.02, "Molière": 0.014}, {"distance_Å": 3.5, "r²SCAN": -0.031, "LDA": -0.114, "PBE0": 0.0, "ωB97M-V": -0.025, "Hartree–Fock": 0.093, "MP2": -0.037, "CCSD(T)": -0.011, "ZBL": 0.175, "Kr–C": 0.007, "Molière": 0.005}], "closest_approach": {"about": "The turning point of a head-on collision with that energy in the centre-of-mass frame, by interpolating each method's energies.", "values": [{"energy_eV": 1, "distance_Å": {"r²SCAN": 2.531, "LDA": 2.432, "PBE0": 2.549, "ωB97M-V": 2.551, "Hartree–Fock": 2.685, "MP2": 2.545, "CCSD(T)": 2.573, "ZBL": 2.804, "Kr–C": 2.264, "Molière": 2.255}, "formulas'_errors_in_%_of_r²SCAN's_distance": {"ZBL": 10.8, "Kr–C": -10.5, "Molière": -10.9}, "of_the_methods_but_Hartree–Fock": {"spread_in_%_of_r²SCAN's_distance": 5.6, "against_ZBL": "all stop the atoms closer together"}}, {"energy_eV": 3, "distance_Å": {"r²SCAN": 2.226, "LDA": 2.169, "PBE0": 2.232, "ωB97M-V": 2.236, "Hartree–Fock": 2.307, "MP2": 2.234, "CCSD(T)": 2.249, "ZBL": 2.386, "Kr–C": 1.995, "Molière": 2.003}, "formulas'_errors_in_%_of_r²SCAN's_distance": {"ZBL": 7.2, "Kr–C": -10.4, "Molière": -10.0}, "of_the_methods_but_Hartree–Fock": {"spread_in_%_of_r²SCAN's_distance": 3.6, "against_ZBL": "all stop the atoms closer together"}}, {"energy_eV": 10, "distance_Å": {"r²SCAN": 1.872, "LDA": 1.843, "PBE0": 1.873, "ωB97M-V": 1.876, "Hartree–Fock": 1.909, "MP2": 1.875, "CCSD(T)": 1.883, "ZBL": 1.958, "Kr–C": 1.705, "Molière": 1.732}, "formulas'_errors_in_%_of_r²SCAN's_distance": {"ZBL": 4.6, "Kr–C": -8.9, "Molière": -7.5}, "of_the_methods_but_Hartree–Fock": {"spread_in_%_of_r²SCAN's_distance": 2.1, "against_ZBL": "all stop the atoms closer together"}}, {"energy_eV": 30, "distance_Å": {"r²SCAN": 1.555, "LDA": 1.541, "PBE0": 1.555, "ωB97M-V": 1.557, "Hartree–Fock": 1.572, "MP2": 1.556, "CCSD(T)": 1.56, "ZBL": 1.605, "Kr–C": 1.447, "Molière": 1.488}, "formulas'_errors_in_%_of_r²SCAN's_distance": {"ZBL": 3.2, "Kr–C": -7.0, "Molière": -4.3}, "of_the_methods_but_Hartree–Fock": {"spread_in_%_of_r²SCAN's_distance": 1.2, "against_ZBL": "all stop the atoms closer together"}}, {"energy_eV": 100, "distance_Å": {"r²SCAN": 1.231, "LDA": 1.224, "PBE0": 1.23, "ωB97M-V": 1.231, "Hartree–Fock": 1.237, "MP2": 1.231, "CCSD(T)": 1.232, "ZBL": 1.264, "Kr–C": 1.173, "Molière": 1.228}, "formulas'_errors_in_%_of_r²SCAN's_distance": {"ZBL": 2.8, "Kr–C": -4.6, "Molière": -0.2}, "of_the_methods_but_Hartree–Fock": {"spread_in_%_of_r²SCAN's_distance": 0.7, "against_ZBL": "all stop the atoms closer together"}}, {"energy_eV": 300, "distance_Å": {"r²SCAN": 0.97, "LDA": 0.966, "PBE0": 0.969, "ωB97M-V": 0.97, "Hartree–Fock": 0.972, "MP2": 0.97, "CCSD(T)": 0.971, "ZBL": 0.994, "Kr–C": 0.937, "Molière": 0.999}, "formulas'_errors_in_%_of_r²SCAN's_distance": {"ZBL": 2.5, "Kr–C": -3.4, "Molière": 3.1}, "of_the_methods_but_Hartree–Fock": {"spread_in_%_of_r²SCAN's_distance": 0.4, "against_ZBL": "all stop the atoms closer together"}}, {"energy_eV": 1000, "distance_Å": {"r²SCAN": 0.718, "LDA": 0.716, "PBE0": 0.718, "ωB97M-V": 0.718, "Hartree–Fock": 0.719, "MP2": 0.718, "CCSD(T)": 0.718, "ZBL": 0.737, "Kr–C": 0.701, "Molière": 0.76}, "formulas'_errors_in_%_of_r²SCAN's_distance": {"ZBL": 2.7, "Kr–C": -2.4, "Molière": 5.9}, "of_the_methods_but_Hartree–Fock": {"spread_in_%_of_r²SCAN's_distance": 0.3, "against_ZBL": "all stop the atoms closer together"}}, {"energy_eV": 3000, "distance_Å": {"r²SCAN": 0.522, "LDA": 0.521, "PBE0": 0.522, "ωB97M-V": 0.522, "Hartree–Fock": 0.522, "MP2": 0.522, "CCSD(T)": 0.522, "ZBL": 0.538, "Kr–C": 0.514, "Molière": 0.558}, "formulas'_errors_in_%_of_r²SCAN's_distance": {"ZBL": 3.1, "Kr–C": -1.6, "Molière": 7.0}, "of_the_methods_but_Hartree–Fock": {"spread_in_%_of_r²SCAN's_distance": 0.1, "against_ZBL": "all stop the atoms closer together"}}]}, "momentum_transfer_cross_section": {"about": "The classical scattering integral of 1 − cos θ over the impact area, at that energy in the centre-of-mass frame, by our own quadrature. A calculated curve counts only where it's positive, so the pair's attraction is left out. The nuclear stopping is the energy that the moving atom loses to one at rest, integrated over the impact area, and so is that area times half its loss in a head-on collision. It's for the elements' mean masses, and leaves out electronic stopping.", "values": [{"energy_eV": 100, "area_Å²": {"r²SCAN": 5.49, "LDA": 5.42, "PBE0": 5.48, "ωB97M-V": 5.49, "Hartree–Fock": 5.55, "MP2": 5.49, "CCSD(T)": 5.5, "ZBL": 5.78, "Kr–C": 4.91, "Molière": 5.31}, "formulas'_errors_in_%_of_r²SCAN's_area": {"ZBL": 5.4, "Kr–C": -10.6, "Molière": -3.3}, "nuclear_stopping": {"Kr on Tl": {"energy_in_the_laboratory_eV": 141, "eV_Å²": {"r²SCAN": 319.0, "ZBL": 336.0}}, "Tl on Kr": {"energy_in_the_laboratory_eV": 344, "eV_Å²": {"r²SCAN": 778.0, "ZBL": 820.0}}}}, {"energy_eV": 300, "area_Å²": {"r²SCAN": 3.46, "LDA": 3.44, "PBE0": 3.46, "ωB97M-V": 3.46, "Hartree–Fock": 3.48, "MP2": 3.46, "CCSD(T)": 3.47, "ZBL": 3.64, "Kr–C": 3.21, "Molière": 3.6}, "formulas'_errors_in_%_of_r²SCAN's_area": {"ZBL": 5.2, "Kr–C": -7.2, "Molière": 4.0}, "nuclear_stopping": {"Kr on Tl": {"energy_in_the_laboratory_eV": 423, "eV_Å²": {"r²SCAN": 604.0, "ZBL": 635.0}}, "Tl on Kr": {"energy_in_the_laboratory_eV": 1032, "eV_Å²": {"r²SCAN": 1470.0, "ZBL": 1550.0}}}}, {"energy_eV": 1000, "area_Å²": {"r²SCAN": 1.97, "LDA": 1.96, "PBE0": 1.97, "ωB97M-V": 1.97, "Hartree–Fock": 1.97, "MP2": 1.97, "CCSD(T)": 1.97, "ZBL": 2.06, "Kr–C": 1.86, "Molière": 2.17}, "formulas'_errors_in_%_of_r²SCAN's_area": {"ZBL": 4.9, "Kr–C": -5.5, "Molière": 10.1}, "nuclear_stopping": {"Kr on Tl": {"energy_in_the_laboratory_eV": 1410, "eV_Å²": {"r²SCAN": 1140.0, "ZBL": 1200.0}}, "Tl on Kr": {"energy_in_the_laboratory_eV": 3439, "eV_Å²": {"r²SCAN": 2790.0, "ZBL": 2930.0}}}}, {"energy_eV": 3000, "area_Å²": {"r²SCAN": 1.07, "LDA": 1.07, "PBE0": 1.07, "ωB97M-V": 1.07, "Hartree–Fock": 1.07, "MP2": 1.07, "CCSD(T)": 1.07, "ZBL": 1.14, "Kr–C": 1.04, "Molière": 1.23}, "formulas'_errors_in_%_of_r²SCAN's_area": {"ZBL": 6.2, "Kr–C": -3.4, "Molière": 14.7}, "nuclear_stopping": {"Kr on Tl": {"energy_in_the_laboratory_eV": 4230, "eV_Å²": {"r²SCAN": 1870.0, "ZBL": 1990.0}}, "Tl on Kr": {"energy_in_the_laboratory_eV": 10317, "eV_Å²": {"r²SCAN": 4560.0, "ZBL": 4850.0}}}}]}, "electronic_states": {"about": "In r²SCAN. The screening is the energy as a share of the bare nuclei's repulsion. The spin is the excess of electrons with one spin over those with the other, or 2S. Where S² is well over S(S + 1), the determinant mixes several spin states, and its spin needn't be the true ground state's. Other methods' spins are given where their lowest configuration's differs. A dipole is positive if the second atom's end is. The next configuration's energy is over the lowest's, and is given only where one that was run lies within 1 eV. It has to differ in its numbers of σ, π, δ or φ electrons, or of doubly filled orbitals.", "values": [{"distance_Å": 0.35, "screening": 0.083, "electrons": "40 σ, 48 π, 22 δ, 7 φ", "spin": 3, "S²": 3.76, "highest_filled_level_eV": -4.66, "dipole_D": -3.02, "next_configuration_eV": 0.46, "starts_tried": 19}, {"distance_Å": 0.4, "screening": 0.0655, "electrons": "41 σ, 48 π, 22 δ, 6 φ", "spin": 5, "S²": 8.77, "highest_filled_level_eV": -2.84, "dipole_D": -1.62, "next_configuration_eV": 0.79, "starts_tried": 30}, {"distance_Å": 0.45, "screening": 0.052, "electrons": "42 σ, 48 π, 22 δ, 5 φ", "spin": 3, "S²": 3.76, "highest_filled_level_eV": -2.22, "dipole_D": 1.16, "next_configuration_eV": 0.54, "starts_tried": 23}, {"distance_Å": 0.5, "screening": 0.0411, "electrons": "42 σ, 50 π, 21 δ, 4 φ", "spin": 3, "S²": 3.76, "highest_filled_level_eV": -3.09, "dipole_D": 0.87, "next_configuration_eV": 0.0, "starts_tried": 26}, {"distance_Å": 0.6, "screening": 0.0267, "electrons": "43 σ, 50 π, 20 δ, 4 φ", "spin": 3, "S²": 3.76, "highest_filled_level_eV": -3.27, "dipole_D": -2.17, "next_configuration_eV": 0.45, "starts_tried": 23}, {"distance_Å": 0.7, "screening": 0.0183, "electrons": "43 σ, 50 π, 20 δ, 4 φ", "spin": 3, "S²": 3.76, "highest_filled_level_eV": -2.84, "dipole_D": -3.74, "spin_in_other_methods": {"ωB97M-V": 1}, "next_configuration_eV": 0.39, "starts_tried": 21}, {"distance_Å": 0.8, "screening": 0.0127, "electrons": "44 σ, 49 π, 20 δ, 4 φ", "spin": 1, "S²": 0.77, "highest_filled_level_eV": -2.62, "dipole_D": -4.35, "next_configuration_eV": 0.28, "starts_tried": 18}, {"distance_Å": 0.9, "screening": 0.00887, "electrons": "44 σ, 49 π, 20 δ, 4 φ", "spin": 1, "S²": 0.76, "highest_filled_level_eV": -2.48, "dipole_D": -3.79, "next_configuration_eV": 0.91, "starts_tried": 14}, {"distance_Å": 1.0, "screening": 0.00623, "electrons": "44 σ, 49 π, 20 δ, 4 φ", "spin": 1, "S²": 0.76, "highest_filled_level_eV": -2.48, "dipole_D": -3.66, "starts_tried": 13}, {"distance_Å": 1.1, "screening": 0.00445, "electrons": "44 σ, 49 π, 20 δ, 4 φ", "spin": 1, "S²": 0.76, "highest_filled_level_eV": -2.54, "dipole_D": -3.75, "starts_tried": 13}, {"distance_Å": 1.2, "screening": 0.00322, "electrons": "44 σ, 49 π, 20 δ, 4 φ", "spin": 1, "S²": 0.76, "highest_filled_level_eV": -2.61, "dipole_D": -3.96, "starts_tried": 10}, {"distance_Å": 1.3, "screening": 0.00237, "electrons": "44 σ, 49 π, 20 δ, 4 φ", "spin": 1, "S²": 0.76, "highest_filled_level_eV": -2.64, "dipole_D": -4.23, "starts_tried": 10}, {"distance_Å": 1.4, "screening": 0.00175, "electrons": "44 σ, 49 π, 20 δ, 4 φ", "spin": 1, "S²": 0.76, "highest_filled_level_eV": -2.64, "dipole_D": -4.47, "starts_tried": 10}, {"distance_Å": 1.5, "screening": 0.00131, "electrons": "44 σ, 49 π, 20 δ, 4 φ", "spin": 1, "S²": 0.76, "highest_filled_level_eV": -2.62, "dipole_D": -4.63, "starts_tried": 9}, {"distance_Å": 1.6, "screening": 0.000976, "electrons": "44 σ, 49 π, 20 δ, 4 φ", "spin": 1, "S²": 0.76, "highest_filled_level_eV": -2.59, "dipole_D": -4.69, "starts_tried": 9}, {"distance_Å": 1.8, "screening": 0.000548, "electrons": "44 σ, 49 π, 20 δ, 4 φ", "spin": 1, "S²": 0.76, "highest_filled_level_eV": -2.53, "dipole_D": -4.48, "starts_tried": 7}, {"distance_Å": 2.0, "screening": 0.000309, "electrons": "44 σ, 49 π, 20 δ, 4 φ", "spin": 1, "S²": 0.76, "highest_filled_level_eV": -2.52, "dipole_D": -3.95, "starts_tried": 6}, {"distance_Å": 2.2, "screening": 0.000172, "electrons": "44 σ, 49 π, 20 δ, 4 φ", "spin": 1, "S²": 0.75, "highest_filled_level_eV": -2.54, "dipole_D": -3.29, "starts_tried": 6}, {"distance_Å": 2.4, "screening": 9.28e-05, "electrons": "44 σ, 49 π, 20 δ, 4 φ", "spin": 1, "S²": 0.75, "highest_filled_level_eV": -2.59, "dipole_D": -2.62, "starts_tried": 6}, {"distance_Å": 2.6, "screening": 4.75e-05, "electrons": "44 σ, 49 π, 20 δ, 4 φ", "spin": 1, "S²": 0.75, "highest_filled_level_eV": -2.65, "dipole_D": -2.02, "starts_tried": 6}, {"distance_Å": 2.8, "screening": 2.21e-05, "electrons": "44 σ, 49 π, 20 δ, 4 φ", "spin": 1, "S²": 0.75, "highest_filled_level_eV": -2.71, "dipole_D": -1.51, "next_configuration_eV": 0.96, "starts_tried": 6}, {"distance_Å": 3.0, "screening": 8.42e-06, "electrons": "44 σ, 49 π, 20 δ, 4 φ", "spin": 1, "S²": 0.75, "highest_filled_level_eV": -2.76, "dipole_D": -1.11, "next_configuration_eV": 0.7, "starts_tried": 6}, {"distance_Å": 3.25, "screening": 3.57e-07, "electrons": "44 σ, 49 π, 20 δ, 4 φ", "spin": 1, "S²": 0.75, "highest_filled_level_eV": -2.8, "dipole_D": -0.75, "next_configuration_eV": 0.45, "starts_tried": 6}, {"distance_Å": 3.5, "screening": -2.54e-06, "electrons": "44 σ, 49 π, 20 δ, 4 φ", "spin": 1, "S²": 0.75, "highest_filled_level_eV": -2.84, "dipole_D": -0.49, "next_configuration_eV": 0.28, "starts_tried": 6}]}, "convergence_with_the_basis": [{"distance_Å": 0.5, "r²SCAN_eV": {"double_zeta": 3483.4, "triple_zeta": 3454.3, "quadruple_zeta": 3450.7}, "triple_over_quadruple_in_%": 0.1}, {"distance_Å": 1.0, "r²SCAN_eV": {"double_zeta": 264.1, "triple_zeta": 261.7, "quadruple_zeta": 260.7}, "triple_over_quadruple_in_%": 0.4}, {"distance_Å": 1.6, "r²SCAN_eV": {"double_zeta": 25.94, "triple_zeta": 25.61, "quadruple_zeta": 25.47}, "triple_over_quadruple_in_%": 0.5}, {"distance_Å": 2.2, "r²SCAN_eV": {"double_zeta": 3.326, "triple_zeta": 3.281, "quadruple_zeta": 3.252}, "triple_over_quadruple_in_%": 0.9}], "against_VASP": {"about": "How close VASP's PAW files can come. These are other runs than those above: r²SCAN without spin and with Fermi smearing of 0.3 eV, for the pair and its atoms, so that both codes treat spin and occupations alike. The values are free energies. VASP had its PBE-made files, a cubic box of 11 Å and the stated cutoff. Its error is against PySCF with all electrons, and includes those of its frozen cores, its overlapping spheres, its cutoff and its box, and that of PySCF's basis. The box's reached 3.5% in tests with Cs, at 3 eV. VASP's error is given as a percentage only where the all-electron repulsion is over 3 eV. A null is a run that didn't converge or finish, as VASP's may not where its spheres overlap far.", "values": [{"distance_Å": 1.1, "all_electrons_eV": 169.7, "VASP_eV": {"Kr and Tl at 400 eV": 125.2, "Kr and Tl_d at 400 eV": 174.2, "Kr_GW and Tl_sv_GW at 900 eV": 146.1}, "error_in_%": {"Kr and Tl at 400 eV": -26.2, "Kr and Tl_d at 400 eV": 2.6, "Kr_GW and Tl_sv_GW at 900 eV": -14.0}}, {"distance_Å": 1.2, "all_electrons_eV": 112.8, "VASP_eV": {"Kr and Tl at 400 eV": 100.4, "Kr and Tl_d at 400 eV": 121.0, "Kr_GW and Tl_sv_GW at 900 eV": 101.6}, "error_in_%": {"Kr and Tl at 400 eV": -11.0, "Kr and Tl_d at 400 eV": 7.2, "Kr_GW and Tl_sv_GW at 900 eV": -10.0}}, {"distance_Å": 1.3, "all_electrons_eV": 76.52, "VASP_eV": {"Kr and Tl at 400 eV": 78.85, "Kr and Tl_d at 400 eV": 83.02, "Kr_GW and Tl_sv_GW at 900 eV": 71.95}, "error_in_%": {"Kr and Tl at 400 eV": 3.0, "Kr and Tl_d at 400 eV": 8.5, "Kr_GW and Tl_sv_GW at 900 eV": -6.0}}, {"distance_Å": 1.4, "all_electrons_eV": 52.64, "VASP_eV": {"Kr and Tl at 400 eV": 60.22, "Kr and Tl_d at 400 eV": 56.67, "Kr_GW and Tl_sv_GW at 900 eV": 51.31}, "error_in_%": {"Kr and Tl at 400 eV": 14.4, "Kr and Tl_d at 400 eV": 7.7, "Kr_GW and Tl_sv_GW at 900 eV": -2.5}}, {"distance_Å": 1.5, "all_electrons_eV": 36.59, "VASP_eV": {"Kr and Tl at 400 eV": 44.93, "Kr and Tl_d at 400 eV": 38.79, "Kr_GW and Tl_sv_GW at 900 eV": 36.55}, "error_in_%": {"Kr and Tl at 400 eV": 22.8, "Kr and Tl_d at 400 eV": 6.0, "Kr_GW and Tl_sv_GW at 900 eV": -0.1}}, {"distance_Å": 1.6, "all_electrons_eV": 25.63, "VASP_eV": {"Kr and Tl at 400 eV": 32.94, "Kr and Tl_d at 400 eV": 26.78, "Kr_GW and Tl_sv_GW at 900 eV": 25.93}, "error_in_%": {"Kr and Tl at 400 eV": 28.5, "Kr and Tl_d at 400 eV": 4.5, "Kr_GW and Tl_sv_GW at 900 eV": 1.2}}, {"distance_Å": 1.8, "all_electrons_eV": 12.82, "VASP_eV": {"Kr and Tl at 400 eV": 17.03, "Kr and Tl_d at 400 eV": 13.16, "Kr_GW and Tl_sv_GW at 900 eV": 12.99}, "error_in_%": {"Kr and Tl at 400 eV": 32.8, "Kr and Tl_d at 400 eV": 2.6, "Kr_GW and Tl_sv_GW at 900 eV": 1.3}}, {"distance_Å": 2.0, "all_electrons_eV": 6.524, "VASP_eV": {"Kr and Tl at 400 eV": 8.487, "Kr and Tl_d at 400 eV": 6.654, "Kr_GW and Tl_sv_GW at 900 eV": 6.557}, "error_in_%": {"Kr and Tl at 400 eV": 30.1, "Kr and Tl_d at 400 eV": 2.0, "Kr_GW and Tl_sv_GW at 900 eV": 0.5}}, {"distance_Å": 2.2, "all_electrons_eV": 3.33, "VASP_eV": {"Kr and Tl at 400 eV": 4.101, "Kr and Tl_d at 400 eV": 3.385, "Kr_GW and Tl_sv_GW at 900 eV": 3.333}, "error_in_%": {"Kr and Tl at 400 eV": 23.1, "Kr and Tl_d at 400 eV": 1.7, "Kr_GW and Tl_sv_GW at 900 eV": 0.1}}, {"distance_Å": 2.4, "all_electrons_eV": 1.683, "VASP_eV": {"Kr and Tl at 400 eV": 1.919, "Kr and Tl_d at 400 eV": 1.709, "Kr_GW and Tl_sv_GW at 900 eV": 1.68}}]}, "run_times": ["a free atom's levels in PySCF, in r²SCAN and then Hartree–Fock, to choose its frozen core, 2 runs (1 atoms): 3 to 9 s each on 16 vCPUs (AMD EPYC, Intel Xeon).", "all-electron runs of a free atom in PySCF: a search of its configurations in r²SCAN, and then LDA, PBE0, ωB97M-V, Hartree–Fock, MP2 and CCSD(T), 2 runs (1 atoms): 44 to 54 s each on 16 vCPUs (AMD EPYC, Intel Xeon).", "all-electron runs of the pair at each distance in PySCF: a search of its configurations in r²SCAN, and then LDA, PBE0, ωB97M-V, Hartree–Fock, MP2 and CCSD(T) (2 atoms): 7,573 s on 32 vCPUs (AMD EPYC).", "a search of the pair's configurations, in all-electron Hartree–Fock in PySCF (2 atoms): 1,241 s on 32 vCPUs (AMD EPYC).", "all-electron r²SCAN single points without spin in PySCF, of the pair and its atoms (2 atoms): 201 s on 16 vCPUs (Intel Xeon)."]}